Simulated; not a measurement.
{"step": "HCOO* → HCO* + O*", "face": "Rh(100)", "about": "Part of a network of reactions for the thermal atomic layer deposition of Rh on itself. The slab was cut from the crystal at rev-vdW-DF2's lattice (a = 3.811 Å), and is 7.6 Å thick, with its lowest 60% of atoms held. In rev-vdW-DF2 its surface energy is 14% above that of the lowest face that was tried, (111). In rev-vdW-DF2's tests of this slab with Cl, CO and an adatom, a finer k-mesh than the energies' moved an energy of adsorption by up to 0.01 eV (0.6%), a wider cell (where the site was the same) by 0.007 eV (0.4%), and more held layers by 0.02 eV (1.1%), where the percentages are of those energies' mean size.", "method": "Plane-wave PAW DFT in our DFT code. rev-vdW-DF2 made the structures and vibrations, from starts that learned potentials proposed, and r²SCAN+rVV10, optB88-vdW and RPBE are single points on those structures. optB88-vdW is close kin to rev-vdW-DF2, so their agreement shows little, and RPBE has no dispersion, so it binds large fragments too weakly. A star marks what is adsorbed. Each fragment is alone in its cell on a clean face, where a film that grows is crowded and rough. Energies are electronic, with no zero-point energy unless they say so. The slab is Rh80, with its lowest 48 atoms held, in a cell of 1.16 nm² by 25 Å, with a dipole correction. Its k-mesh is 2×2 shifted for structures and 3×3 for energies, which are extrapolated from a Gaussian smearing of 0.2 eV. Each energy had a search for lower electronic states. rev-vdW-DF2's also tested for a magnet, and the other methods have spin only where it found one. Wavenumbers are with the slab held still, so by the reduced mass the stretch of a bond to one of its atoms is too low, by up to about half where that atom is much the lighter. Reactants and products are each at their lowest found, and apart, from runs that aren't among those timed here. Atoms count as bonded within 1.22 times the sum of their covalent radii plus 0.1 Å, and hollows of different stacking aren't told apart.", "search": "The learned potential PET-MAD began 18 scans and 40 guesses with the bonds half made, and refined the lowest, which it also tried at 24 other places. Another learned potential climbed from 32 copies of the lowest tops. DFT tried 2 of the lowest paths, and a lower one may exist. Moves between sites and conformers are taken to be faster than the step. One calculator jumped between all these structures, which is the likely cause of any warning on its trajectory's energy.", "known_errors": ["Against 15 barriers of small molecules on Ru, Rh, Ir and NiAl, derived from measurements (three are those of functionals that match molecular beams, one of them RPBE), the mean absolute error was 0.41 eV (46% of the mean size) in rev-vdW-DF2, 0.50 (55%) in r²SCAN+rVV10, 0.35 (39%) in optB88-vdW and 0.16 (18%) in RPBE. On average rev-vdW-DF2 put the 7 from the gas 0.56 eV (77%) too low, the 5 splittings on the surface 0.29 eV (31%) too low and the 3 recombinations 0.28 eV (22%) too high. In rev-vdW-DF2, 29 differences between them of over 0.2 eV (0.87 on average) were 58% off, and 86% had the right sign. So rev-vdW-DF2 missed our pass mark (0.2 eV and 25%, with differences under 50% off and 85% right in sign). RPBE met it. Trends between faces are barely tested. No measured case had a halogen, a precursor or a large ligand, or was on Mo or a silicide.", "A random 162 steps were searched again on PET-MAD alone, about three times as hard and from another seed. In rev-vdW-DF2 its top was over 0.1 eV lower (about 14% of a typical barrier) in 24, and that much higher in 11. Only 10 of the lower ones were converged saddles that lead to the products, and those were at most 0.5 eV lower.", "As a test of the program alone, VASP made r²SCAN+rVV10 single points on the same structures for 1099 steps of smaller fragments without spin. Its barriers differed from our DFT code's by a mean 0.004 eV (0.6% of their mean size), and by at most 0.03."], "outcome": "The top is a saddle that was converged on DFT's forces, with a negative curvature along its mode. DFT relaxations from its two sides gave the structures before and after it. Those could stop at 0.05 eV/Å, so either may be a shelf and no true minimum.", "top_above_the_reactants_eV": {"rev-vdW-DF2": 0.89, "r²SCAN+rVV10": 0.9, "optB88-vdW": 0.92, "RPBE": 1.16, "range": "0.27 eV, 28% of their mean size (0.03 eV without RPBE)"}, "reaction_energy_eV": {"rev-vdW-DF2": -0.02, "r²SCAN+rVV10": -0.17, "optB88-vdW": 0.06, "RPBE": 0.38, "range": "0.55 eV, 349% of their mean size (0.23 eV without RPBE)", "signs": "differ"}, "rates": {"about": "By transition-state theory, at kT/h over the highest in free energy of the top and the two sides, with no tunnelling, diffusion or count of equivalent paths. Where two fragments meet, a constant is per site, and is to be multiplied by both coverages. The adsorbate's atoms vibrate harmonically on a rigid slab, with imaginary modes and those under 50 cm⁻¹ raised to that, which understates the entropy of what is loosely bound.", "°C": [200, 300, 400], "forward": {"rev-vdW-DF2_zero_point_change_to_the_top_eV": -0.08, "rev-vdW-DF2_prefactor_over_the_top_at_300_°C_per_s": "8.5e+11", "log10_rate_constant_per_s": {"rev-vdW-DF2": [3.3, 4.8, 5.9], "r²SCAN+rVV10": [3.1, 4.7, 5.8], "optB88-vdW": [2.9, 4.5, 5.7], "RPBE": [0.3, 2.4, 3.8], "range": [3.0, 2.4, 2.1], "range_without_RPBE": [0.4, 0.3, 0.2]}}, "backward": {"rev-vdW-DF2_zero_point_change_to_the_top_eV": 0.03, "rev-vdW-DF2_prefactor_over_the_top_at_300_°C_per_s": "4.4e+12", "log10_rate_constant_per_s": {"rev-vdW-DF2": [2.7, 4.4, 5.6], "r²SCAN+rVV10": [0.9, 3.0, 4.4], "optB88-vdW": [3.2, 4.8, 6.0], "RPBE": [4.1, 5.6, 6.6], "range": [3.2, 2.6, 2.2], "range_without_RPBE": [2.3, 1.8, 1.6]}}}, "in_rev-vdW-DF2": {"apart": {"HCOO*": "O to 1 Rh (×2)", "HCO*": "C to 2 Rh; O to 2 Rh", "O*": "O to 4 Rh"}, "along_the_path": {"before": {"eV_against_the_top_on_the_structures_mesh": -0.75, "parting_C2–O4_Å": 1.29, "bonded": "O to 2 Rh (×2)"}, "top": {"eV_against_the_top_on_the_structures_mesh": 0.0, "parting_C2–O4_Å": 1.93, "bonded": "O to 1 Rh; C to 1 Rh; O to 2 Rh"}, "after": {"eV_against_the_top_on_the_structures_mesh": -0.4, "parting_C2–O4_Å": 3.08, "bonded": "O to 1 Rh; C to 1 Rh; O to 2 Rh"}}, "at_the_top": {"bonds_to_the_slab_Å": {"O1–Rh(s)": [2.08], "C2–Rh(s)": [2.02], "O4–Rh(s)": [1.94, 1.97]}, "own_bonds_Å": {"O1–C2": 1.26, "C2–H3": 1.11}, "bader_charge_e": -0.87, "bader_charges_e": {"O1": -1.03, "C2": 0.8, "H3": 0.1, "O4": -0.74}, "work_function_eV": {"clean": 5.37, "with_it": 5.37}, "d_band_centre_of_the_bonded_atoms_when_clean_eV": -1.69, "largest_move_of_a_slab_atom_Å": 0.14, "wavenumbers_cm-1": "395i 149 198 333 352 391 502 513 862 1131 1363 2917", "structure_Å": "O1 0.00 0.00 2.03; C2 -0.47 -1.15 1.83; H3 -0.69 -1.81 2.69; O4 -2.32 -0.81 1.42; Rh(s) 0.16 0.68 0.07; Rh(s) 0.07 -2.06 0.10; Rh(s) -2.64 -2.18 0.08; Rh(s) -2.61 0.63 0.11"}}, "run_times": ["a search for a fragment's poses with the learned potential PET-MAD (84 atoms): 597 s on 16 vCPUs (Intel Xeon).", "a search for a step's saddles with the learned potential PET-MAD (84 atoms): 517 s on 16 vCPUs (AMD EPYC).", "rev-vdW-DF2 search for a saddle and its ends in our DFT code, with the learned potential PET-MAD choosing the steps (84 atoms): 1,271 s on 16 vCPUs (Intel Xeon).", "rev-vdW-DF2 relaxation of a slab in our DFT code (80 atoms): 67 s on 16 vCPUs (Intel Xeon).", "rev-vdW-DF2 single point on a slab in our DFT code, with a search for lower electronic states, 3 runs (80 to 84 atoms): 36 to 551 s each on 16 vCPUs (AMD EPYC, Intel Xeon).", "r²SCAN+rVV10 single point on a slab in our DFT code, with a search for lower electronic states, 2 runs (80 to 84 atoms): 157 to 451 s each on 16 vCPUs (AMD EPYC, Intel Xeon).", "optB88-vdW single point on a slab in our DFT code, with a search for lower electronic states, 2 runs (80 to 84 atoms): 114 to 129 s each on 16 vCPUs (Intel Xeon).", "RPBE single point on a slab in our DFT code, with a search for lower electronic states, 2 runs (80 to 84 atoms): 103 to 153 s each on 16 vCPUs (Intel Xeon).", "searches for saddles and their ends with a learned potential, and not DFT (84 atoms): 23 s on one shared H100.", "rev-vdW-DF2 force constants of an adsorbate by finite differences in our DFT code (84 atoms): 1,297 s on 16 vCPUs (Intel Xeon)."]}